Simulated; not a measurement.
{"property": "binding energies and charge levels of a defect pair", "host": "wurtzite GaN", "formula": "GaN", "space_group": "P6_3mc", "defect": "B on a site of Ga next to Si on a site of Ga", "symbol": "B_Ga–Si_Ga", "method": "The defects' values and the gaps are calculated by DFT, and not measured. The main ones are the hybrid HSE06's, with r²SCAN's beside them where those were obtained. The program is the DFT code, a plane-wave PAW code, at 420 eV, with one mean-value k-point in each supercell. In every functional the cell is held at r²SCAN's lattice, and the host's sites and the distances between them are r²SCAN's. At each charge r²SCAN relaxed many starts in the small cell (sites, bonds made or broken, spins and random moves), and the best of those in the main cell. HSE06 then relaxed the best few at the charges that might be stable, with further starts where a carrier might settle on one atom. Charged cells have Kumagai and Oba's correction (Phys. Rev. B 89, 195205), by our own code, with the static permittivity. Band edges are the perfect crystal's in the same functional, a hybrid's from a coarse mesh plus r²SCAN's change to a fine one, and they aren't shifted to the measured gap. As a check of the size, r²SCAN's lowest structures were relaxed again in the large cell. There is no spin–orbit coupling, dispersion term or vibrational energy. Each run's spin is collinear and fixed. Open shells with no net spin were tried only on dangling bonds in a covalent crystal, or where some moments had turned over by themselves. Holes on separate anions were mostly tried only with parallel spins, so their net spin is undecided.", "known_error": "Against 60 measured levels of pairs, most of them in Si and none a deep one in an oxide, this method's HSE06 missed by 0.09 eV on average and by at most 0.42, so close levels or spins may be in the wrong order, and 14 of the 60 came out metastable or at or beyond a band's edge. Against 18 measured binding energies HSE06 missed by 0.21 eV on average and by at most 0.74, nearly always binding too strongly. Other functionals' values weren't checked against measurements. Levels in wide-gap oxides and nitrides are probably less sure, since they move with the share of exact exchange. The large cell moved about 95% of r²SCAN's levels and bindings by 0.09 eV or less, though it tends to move a layered host's further. Searching 61 defects again, with three times the random moves, found a lower state in HSE06 for 5 of them, by 0.2 to 0.5 eV, and at 7 of 183 stable charges.", "definitions": "The two parts are nearest neighbours of their kinds of site, and an interstitial lies beside its partner or on an atom beside it. A binding energy is the separate parts' energy less the pair's, so it's positive where they attract. At a fixed charge the parts share it in the cheapest way that their counted states allow, which may leave a hole (h⁺) or an electron (e⁻) to the crystal. At a given Fermi level each has its own stable charge, and electrons come and go at that level. A neutral defect is the lowest of its neutral state and its charged ones with their carriers given to the crystal, at the band's edge or self-trapped. Each charge has the lowest sites, shape and spin that were found for it, so a level may join states on unlike sites. Levels are thermodynamic. Stable charges, structures and unlabelled values are HSE06's. A level at or just beyond an edge is of a localised state, and may lie inside the real gap, above all where HSE06's is too narrow. Another functional's values are for the same charges, from its own valence band, and may lie outside its own gap. They're left out where no such state was obtained in it, or its lowest isn't counted. A state isn't counted if a carrier has over 30% of its weight spread on the far half of the atoms, so shallow, hydrogen-like levels are missing, and such a donor or acceptor shows as charged across the gap. Nor is one in which the host breaks down at an extreme charge, by joining its anions with more holes than the parts bring or by further atoms leaving their sites, though most that have a milder charge's shape do count, as do most pairs with v_O at +2. Such states weren't searched in full. A state's energy is its cell's less the perfect cell's, with its electrons exchanged at the valence band's top and no reservoir for its atoms. Its nearest atoms are in Å from its middle. An atom's moment is the spin in its share of the cell, which can be a neighbour's dangling bond's. A small v is a vacancy.", "notes_with_values_in_HSE06_unless_they_name_another_method": [], "band_gap_eV": {"HSE06": 3.2, "r2SCAN": 2.35}, "binding_energies": {"at_fixed_charge": [{"reaction": "B_Ga(0) + Si_Ga(+1) → B_Ga–Si_Ga(+1)", "binding_eV": {"HSE06": -0.07, "r2SCAN": -0.07, "r2SCAN_in_the_large_cell": -0.06}}], "by_fermi_level_in_HSE06": [{"fermi_level": "the valence band's top", "reaction": "B_Ga(+1) + Si_Ga(+1) + e⁻ → B_Ga–Si_Ga(+1)", "binding_eV": {"HSE06": -0.12}}, {"fermi_level": "mid-gap", "reaction": "B_Ga(0) + Si_Ga(+1) → B_Ga–Si_Ga(+1)", "binding_eV": {"HSE06": -0.07}}, {"fermi_level": "the conduction band's bottom", "reaction": "B_Ga(0) + Si_Ga(+1) → B_Ga–Si_Ga(+1)", "binding_eV": {"HSE06": -0.07}}], "between_neutral_defects_in_HSE06": {"binding_eV": {"HSE06": -0.07}, "with_their_carriers_in_the_crystal": ["B_Ga–Si_Ga(+1)", "Si_Ga(+1)"]}, "further_apart_in_r2SCAN": {"charge": 1, "about": "Some pairings beyond nearest neighbours, on the nearest pair's kinds of site, each relaxed once at its spin, with no search. A negative energy means that it's bound more strongly.", "pairings": [{"sites_apart_Å": 4.5, "energy_above_the_nearest_pair_eV": {"r2SCAN": -0.11}}, {"sites_apart_Å": 4.5, "energy_above_the_nearest_pair_eV": {"r2SCAN": -0.1}}, {"sites_apart_Å": 4.5, "energy_above_the_nearest_pair_eV": {"r2SCAN": -0.09}}]}}, "stable_charges_in_HSE06": [1], "charge_transition_levels": [], "parts_alone": {"B_Ga": {"stable_charges_in_HSE06": [1, 0], "charge_transition_levels": [{"transition": "(+1/0)", "above_valence_band_eV": {"HSE06": 0.04, "r2SCAN": -0.42, "r2SCAN_in_the_large_cell": -0.44}, "below_conduction_band_in_HSE06_eV": 3.15}]}, "Si_Ga": {"stable_charges_in_HSE06": [1], "charge_transition_levels": []}}, "states": [{"method": "HSE06", "charge": 2, "stable_for_fermi_levels_eV": null, "net_spin_μB": 1, "structure": "One B lies 0.53 Å from a 4-fold site of Ga, with 3 N at 1.52 Å. One Si lies on a 4-fold site of Ga, with 4 N at 1.76 to 1.80 Å. Those two atoms are 3.74 Å apart. Its largest moments, in μB, are 0.81 on N.", "energy_eV": {"HSE06": 6772.04}, "of_which_Kumagai_Oba_correction_eV": 0.417}, {"method": "HSE06", "charge": 1, "stable_for_fermi_levels_eV": [0.0, 3.2], "net_spin_μB": 0, "structure": "One B lies 0.40 Å from a 4-fold site of Ga, with 3 N at 1.55 Å. One Si lies on a 4-fold site of Ga, with 4 N at 1.72 to 1.80 Å. Those two atoms are 3.50 Å apart.", "energy_eV": {"HSE06": 6771.83}, "of_which_Kumagai_Oba_correction_eV": 0.044, "nearest_atoms": ["B -0.78 0.45 -1.50", "Si 0.78 -0.45 1.50", "N -2.10 -0.32 -1.71", "N 0.55 -0.32 -1.74", "N -0.78 1.98 -1.71", "N -0.64 0.37 0.97", "N 2.25 0.37 0.90", "N 0.81 -2.13 0.90", "N 0.83 -0.48 3.30"], "next_state_found": {"method": "HSE06", "higher_by_eV": {"HSE06": 0.03}, "net_spin_μB": 0, "structure": "One B lies 0.43 Å from a 4-fold site of Ga, with 3 N at 1.54 to 1.55 Å. One Si lies on a 4-fold site of Ga, with 4 N at 1.72 to 1.80 Å. Those two atoms are 3.55 Å apart."}}], "search": {"charges_tried": [-1, 0, 1, 2, 3], "r2SCAN_relaxations_in_the_small_cell": 299, "r2SCAN_relaxations_in_the_main_cell": 21, "HSE06_relaxations": 6}, "host_crystal": {"lattice": "relaxed in r²SCAN", "primitive_cell_Å": ["3.1830 0.0000 0.0000", "-1.5915 2.7566 0.0000", "0.0000 0.0000 5.1833"], "atoms_Å": ["Ga 0.0000 1.8377 0.0001", "Ga 1.5915 0.9189 2.5917", "N 0.0000 1.8377 1.9530", "N 1.5915 0.9189 4.5447"], "static_permittivity_in_r2SCAN_xx_yy_zz": [9.6, 9.6, 10.6], "supercells": {"small": {"atoms": 72, "nearest_image_Å": 9.9}, "main": {"atoms": 156, "nearest_image_Å": 12.6, "matrix": [[3, -1, 1], [-2, -3, 2], [1, -2, -2]], "k_point": [0.23, 0.27, 0.25]}, "large": {"atoms": 312, "nearest_image_Å": 16.4}}}, "run_times": ["search of many r²SCAN relaxations, four at a time, in the small cell, 8 runs (72 atoms): 656 to 1,502 s each on 16 vCPUs (AMD EPYC).", "r²SCAN relaxation, in the main cell, 26 runs: 49 to 366 s each on 8 vCPUs (AMD EPYC, Intel Xeon).", "HSE06 band edges, in the primitive cell (4 atoms): 11 s on 32 vCPUs (AMD EPYC).", "r²SCAN band edges, in the primitive cell, 2 runs (4 atoms): 6 to 9 s each on 32 vCPUs (AMD EPYC).", "HSE06 relaxation, in the main cell, 7 runs: 6 to 12 s each on one H100.", "r²SCAN relaxation, in the large cell: 58 s on 32 vCPUs (AMD EPYC).", "r²SCAN relaxation, in the large cell: 5 s on one H100."]}